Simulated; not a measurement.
{"formula": "Zr4GaC3", "space_group": "P6_3/mmc", "property": "surface energy and work function", "of": {"face": "(0 0 0 1)", "terminations": ["Ga, with Zr at 2.26 Å beneath it as cut", "Zr, with C at 1.17 Å beneath it as cut"]}, "method": {"name": "r²SCAN on a slab", "program": "dft", "known_error": "In our r²SCAN tests, work functions were 0.2 eV too low on average and up to 0.7 (37 faces of 16 crystals), and five elements' mean surface energies within 21% of measurement; compounds' are untested."}, "notes": ["The surface stress is rough: in our test on one face of a metal, it went from 0.8 to 1.9 N/m with the mesh and the thickness.", "The cut breaks 30.9 Zr–Ga (2.97 Å) bonds per nm², for the two new faces together.", "The slab's two sides differ, so its energy and stress are their means, and any pair of numbers is in the order of the terminations.", "The slab is bare and stoichiometric. A learned potential (PET-OMat) chose its cut and starting positions, from which r²SCAN relaxed it, with its middle held. A reconstruction may have been missed, and no other thickness was tried."], "values": {"mean_surface_energy_J_per_m2": 2.06, "work_function_eV": [4.5, 4.57], "mean_tensile_surface_stress_averaged_over_directions_N_per_m": 1.7, "outer_atoms_move_out_from_slab_middle_A": [{"Ga": -0.07}, {"Zr": -0.04}]}, "structure": {"cell": {"a": 3.348, "c": 24.834}, "sites": [["Zr", "4e", 0, 0, 0.159], ["Zr", "4f", "1/3", "2/3", 0.0529], ["Ga", "2c", "1/3", "2/3", 0.25], ["C", "2a", 0, 0, 0], ["C", "4f", "1/3", "2/3", 0.612]], "relaxed_in": "r²SCAN", "starting_structure": "a calculated one, made by putting other elements into a structure from the Materials Project or the Crystallography Open Database and relaxing it with the learned potential PET-OMat", "slab": {"atoms": 16, "thickness_A": 24.8, "surface_cell": {"a": 3.35, "b": 3.35, "gamma": 120.0}}}, "ground_state": {"method": "r²SCAN", "program": "dft", "energy_above_hull_meV_per_atom": 0, "magnetic_order": "none"}, "run_times": {"this_property": ["The learned potential PET-OMat, first guess at the structure, which DFT may not use (16 atoms): 7 s on 4 vCPUs (Intel Xeon).", "The learned potential PET-OMat, screening and relaxations of candidate slabs, 4 runs: from 51 s (at most 112 atoms, 1 face) to 5.6 min (at most 112 atoms, 12 faces) on 16 vCPUs, summing to 10 min.", "r²SCAN relaxation in a fixed cell (16 atoms, 121 k-points, cell with vacuum, 4 steps): 20 s on 4 vCPUs (Intel Xeon 6975P-C).", "r²SCAN relaxation in a fixed cell (64 atoms, 22 k-points, cell with vacuum, 5 steps): 3.5 min on 16 vCPUs (Intel Xeon).", "r²SCAN relaxation in a fixed cell (64 atoms, 22 k-points, cell with vacuum, 5 steps): 6 s on one H100 GPU.", "r²SCAN single point, 4 runs (16 atoms): from 16 s (867 k-points) to 5.2 min (1,173 k-points) on 4 vCPUs, summing to 9.1 min.", "r²SCAN single point, 2 runs (64 atoms, 51 k-points, cell with vacuum): 89 s to 1.9 min each on 16 vCPUs (Intel Xeon).", "Together these used 5.1 vCPU-hours and 6 s of an H100.", "These runs were for 3 cuts of its faces together."]}}